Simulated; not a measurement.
{"step": "SiBr2Cl* → SiBr2* + Cl*", "face": "hexagonal MoSi₂(10-11)", "about": "Part of a network of reactions for the thermal atomic layer deposition of MoSi2 on itself. The slab was cut from the crystal at rev-vdW-DF2's lattice (a = 4.612, c = 6.600 Å), and is 6.8 Å thick, with its lowest 45% of atoms held and Si outermost. In rev-vdW-DF2 it had the lowest surface energy, by only 0.7%, of 24 endings of 6 low-index faces that aren't polar, each in its smallest cell, at chemical potentials midway between those of the film's equilibria with its two neighbouring solids. In rev-vdW-DF2's tests of this slab with Cl, CO and an adatom, a finer k-mesh than the energies' moved an energy of adsorption by up to 0.02 eV (1.5%), a wider cell (where the site was the same) by 0.02 eV (1.3%), and more held layers by 0.03 eV (2.0%), where the percentages are of those energies' mean size. The solid MoSi2 of a cycle's reactions is the usual form, against which this one's static energy is +0.028 eV an atom in rev-vdW-DF2. The film is taken to be this form of the crystal, though it may grow in another, or be amorphous.", "method": "Plane-wave PAW DFT in our DFT code. rev-vdW-DF2 made the structures and vibrations, from starts that learned potentials proposed, and r²SCAN+rVV10, optB88-vdW and RPBE are single points on those structures. optB88-vdW is close kin to rev-vdW-DF2, so their agreement shows little, and RPBE has no dispersion, so it binds large fragments too weakly. A star marks what is adsorbed. Each fragment is alone in its cell on a clean face, where a film that grows is crowded and rough. Energies are electronic, with no zero-point energy unless they say so. The slab is Mo18Si42, with its lowest 27 atoms held, in a cell of 1.07 nm² by 22.5 Å, with a dipole correction. Its k-mesh is 2×2 shifted for structures and 3×3 for energies, which are extrapolated from a Gaussian smearing of 0.2 eV. Each energy had a search for lower electronic states. rev-vdW-DF2's also tested for a magnet, and the other methods have spin only where it found one. Wavenumbers are with the slab held still, so by the reduced mass the stretch of a bond to one of its atoms is too low, by up to about half where that atom is much the lighter. Reactants and products are each at their lowest found, and apart, from runs that aren't among those timed here. Atoms count as bonded within 1.22 times the sum of their covalent radii plus 0.1 Å, and hollows of different stacking aren't told apart.", "search": "The learned potential PET-MAD began 18 scans and 40 guesses with the bonds half made, and refined the lowest, which it also tried at 24 other places. Another learned potential climbed from 32 copies of the lowest tops. DFT tried 1 of the lowest paths, and a lower one may exist. Moves between sites and conformers are taken to be faster than the step. One calculator jumped between all these structures, which is the likely cause of any warning on its trajectory's energy.", "known_errors": ["Against 15 barriers of small molecules on Ru, Rh, Ir and NiAl, derived from measurements (three are those of functionals that match molecular beams, one of them RPBE), the mean absolute error was 0.41 eV (46% of the mean size) in rev-vdW-DF2, 0.50 (55%) in r²SCAN+rVV10, 0.35 (39%) in optB88-vdW and 0.16 (18%) in RPBE. On average rev-vdW-DF2 put the 7 from the gas 0.56 eV (77%) too low, the 5 splittings on the surface 0.29 eV (31%) too low and the 3 recombinations 0.28 eV (22%) too high. In rev-vdW-DF2, 29 differences between them of over 0.2 eV (0.87 on average) were 58% off, and 86% had the right sign. So rev-vdW-DF2 missed our pass mark (0.2 eV and 25%, with differences under 50% off and 85% right in sign). RPBE met it. Trends between faces are barely tested. No measured case had a halogen, a precursor or a large ligand, or was on Mo or a silicide.", "A random 162 steps were searched again on PET-MAD alone, about three times as hard and from another seed. In rev-vdW-DF2 its top was over 0.1 eV lower (about 14% of a typical barrier) in 24, and that much higher in 11. Only 10 of the lower ones were converged saddles that lead to the products, and those were at most 0.5 eV lower.", "As a test of the program alone, VASP made r²SCAN+rVV10 single points on the same structures for 1099 steps of smaller fragments without spin. Its barriers differed from our DFT code's by a mean 0.004 eV (0.6% of their mean size), and by at most 0.03."], "outcome": "The top is a saddle that was converged on DFT's forces, with a negative curvature along its mode. DFT relaxations from its two sides gave the structures before and after it. Those could stop at 0.05 eV/Å, so either may be a shelf and no true minimum.", "top_above_the_reactants_eV": {"rev-vdW-DF2": 0.32, "r²SCAN+rVV10": 0.4, "optB88-vdW": 0.33, "RPBE": 0.31, "range": "0.09 eV, 26% of their mean size (0.08 eV without RPBE)"}, "reaction_energy_eV": {"rev-vdW-DF2": -0.85, "r²SCAN+rVV10": -0.88, "optB88-vdW": -0.82, "RPBE": -0.79, "range": "0.09 eV, 11% of their mean size (0.06 eV without RPBE)", "signs": "agree"}, "rates": {"about": "By transition-state theory, at kT/h over the highest in free energy of the top and the two sides, with no tunnelling, diffusion or count of equivalent paths. Where two fragments meet, a constant is per site, and is to be multiplied by both coverages. The adsorbate's atoms vibrate harmonically on a rigid slab, with imaginary modes and those under 50 cm⁻¹ raised to that, which understates the entropy of what is loosely bound.", "°C": [200, 300, 400], "forward": {"rev-vdW-DF2_zero_point_change_to_the_top_eV": -0.02, "rev-vdW-DF2_prefactor_over_the_top_at_300_°C_per_s": "4.8e+12", "log10_rate_constant_per_s": {"rev-vdW-DF2": [9.4, 10.0, 10.4], "r²SCAN+rVV10": [8.5, 9.3, 9.8], "optB88-vdW": [9.4, 10.0, 10.4], "RPBE": [9.6, 10.2, 10.6], "range": [1.1, 0.9, 0.8], "range_without_RPBE": [0.9, 0.7, 0.6]}}, "backward": {"rev-vdW-DF2_zero_point_change_to_the_top_eV": -0.02, "rev-vdW-DF2_prefactor_over_the_top_at_300_°C_per_s": "7.6e+12", "log10_rate_constant_per_s": {"rev-vdW-DF2": [0.6, 2.7, 4.3], "r²SCAN+rVV10": [-0.7, 1.7, 3.4], "optB88-vdW": [0.8, 3.0, 4.5], "RPBE": [1.3, 3.4, 4.8], "range": [2.0, 1.7, 1.4], "range_without_RPBE": [1.5, 1.3, 1.1]}}}, "in_rev-vdW-DF2": {"apart": {"SiBr2Cl*": "Si to 1 Si; Br to 1 Mo and 1 Si", "SiBr2*": "Si to 1 Mo and 1 Si", "Cl*": "Cl to 1 Mo and 1 Si"}, "along_the_path": {"before": {"eV_against_the_top_on_the_structures_mesh": -0.17, "parting_Cl1–Si2_Å": 2.24, "bonded": "Cl to 1 Mo; Si to 1 Si"}, "top": {"eV_against_the_top_on_the_structures_mesh": 0.0, "parting_Cl1–Si2_Å": 2.8, "bonded": "Cl to 1 Mo and 1 Si; Si to 1 Si"}, "after": {"eV_against_the_top_on_the_structures_mesh": -0.69, "parting_Cl1–Si2_Å": 4.03, "bonded": "Cl to 1 Mo and 1 Si; Si to 2 Si"}}, "at_the_top": {"bonds_to_the_slab_Å": {"Cl1–Si(s)": [2.34], "Cl1–Mo(s)": [2.67], "Si2–Si(s)": [2.34]}, "own_bonds_Å": {"Si2–Br3": 2.24, "Si2–Br4": 2.24}, "bader_charge_e": -0.68, "bader_charges_e": {"Cl1": -0.65, "Si2": 1.18, "Br3": -0.6, "Br4": -0.61}, "work_function_eV": {"clean": 5.07, "with_it": 4.81}, "d_band_centre_of_the_bonded_atoms_when_clean_eV": -0.1, "largest_move_of_a_slab_atom_Å": 0.86, "wavenumbers_cm-1": "114i 31 34 40 72 79 132 142 153 206 415 435", "structure_Å": "Cl1 0.00 0.00 1.15; Si2 0.47 -2.72 1.64; Br3 2.30 -2.35 2.87; Br4 -1.20 -3.03 3.10; Mo(s) 0.84 1.00 -1.18; Si(s) -2.06 -0.57 0.19; Si(s) 0.08 -3.12 -0.63"}}, "doubts": ["Some of these results are doubtful; see the notes after them."], "notes_on_the_results": {"doubts": ["SiBr2Cl* moves an atom of the slab by 1.11 Å, so it doesn't simply lie on the face as that was cut.", "The top moves an atom of the slab by 0.86 Å, so it doesn't simply lie on the face as that was cut."]}, "run_times": ["a search for a fragment's poses with the learned potential PET-MAD (64 atoms): 247 s on 16 vCPUs (AMD EPYC).", "a search for a step's saddles with the learned potential PET-MAD (64 atoms): 1,004 s on 16 vCPUs (Intel Xeon).", "rev-vdW-DF2 search for a saddle and its ends in our DFT code, with the learned potential PET-MAD choosing the steps (64 atoms): 233 s on 16 vCPUs (AMD EPYC).", "rev-vdW-DF2 relaxation of a slab in our DFT code (60 atoms): 35 s on 16 vCPUs (Intel Xeon).", "rev-vdW-DF2 single point on a slab in our DFT code, with a search for lower electronic states, 3 runs (60 to 64 atoms): 17 to 237 s each on 16 vCPUs (AMD EPYC, Intel Xeon).", "r²SCAN+rVV10 single point on a slab in our DFT code, with a search for lower electronic states, 2 runs (60 to 64 atoms): 57 to 61 s each on 16 vCPUs (AMD EPYC).", "optB88-vdW single point on a slab in our DFT code, with a search for lower electronic states, 2 runs (60 to 64 atoms): 32 to 101 s each on 16 vCPUs (AMD EPYC, Intel Xeon).", "RPBE single point on a slab in our DFT code, with a search for lower electronic states, 2 runs (60 to 64 atoms): 34 to 67 s each on 16 vCPUs (Intel Xeon).", "searches for saddles and their ends with a learned potential, and not DFT (64 atoms): 7 s on one shared H100.", "rev-vdW-DF2 force constants of an adsorbate by finite differences in our DFT code (64 atoms): 261 s on 16 vCPUs (Intel Xeon)."]}